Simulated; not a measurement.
{"formula": "MgRhIrZn", "space_group": "F-43m", "property": "Mössbauer parameters", "of": {"nucleus": "193Ir"}, "method": {"name": "r²SCAN", "program": "dft", "known_error": "In our tests its isomer shifts missed 7 measured ones by 0.12 mm/s on average, of a range of 2.5, but none was in an alloy."}, "notes": ["The parameters are for atoms at rest. They are calculated with harder PAW data than usual. Velocities are for the γ ray of 73 keV.", "The isomer shift is against Ir metal, from the density at the nucleus by a straight line that is fitted to the measured shifts of 7 sites. So few sites make the known error itself unsure, and five of them are complex ions, which we calculated in salts of our own choice.", "The values leave out spin–orbit coupling."], "structure": {"cell": {"a": 6.075}, "sites": [["Mg", "4a", 0, 0, 0], ["Rh", "4c", 0.25, 0.25, 0.25], ["Ir", "4d", 0.75, 0.75, 0.75], ["Zn", "4b", 0.5, 0.5, 0.5]], "relaxed_in": "r²SCAN", "starting_structure": "a calculated one from the Alexandria database"}, "values": {"sites": {"Ir": {"isomer_shift_mm_per_s": -0.62, "quadrupole_splitting_mm_per_s": 0}}}, "ground_state": {"method": "r²SCAN", "program": "dft", "energy_above_hull_meV_per_atom": 93, "magnetic_order": "none"}, "notes_on_the_results": {"notes": ["By Löwdin's projections, Ir's d orbitals hold 8.56 electrons. These counts move charge from anions to cations, so they compare only between sites with like neighbours, and to about 0.03 electron."]}, "run_times": {"this_property": ["r²SCAN single point with electric field gradients, 2 runs (4 atoms, 800 eV cutoff): 42 s (19×19×19 k-mesh) and 85 s (26×26×26 k-mesh) on 4 vCPUs (AMD EPYC).", "r²SCAN single point (4 atoms, 16×16×16 k-mesh): 22 s on 4 vCPUs (Intel Xeon).", "Together these used 9.9 vCPU-minutes."]}}